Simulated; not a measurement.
{"property": "binding of a point defect to a dislocation", "host": "InP", "host_structure": "zinc-blende", "dislocation": "90° Shockley partial", "burgers_vector": "1/6⟨112⟩, 2.41 Å long", "line": "⟨110⟩", "glide_plane": "{111}", "core": "P core", "form": "glide set, with the double-period reconstruction", "defect": "Cu in place of In", "series": ["Substitutes for In, and its vacancy, at the 90° Shockley partial (P core; double period) in InP, by defect", "Cu in place of In at the dislocations of InP, by dislocation"], "definition": "The defect's energy in the perfect crystal less that at its best place found at the core, each over the same cell without it, so that a positive value means attraction. The defect is defined by the atoms added and removed, and may take any shape. The main value has the Fermi level at the middle of each method's own gap, and on each side the charge that HSE06 makes stable there, among those found. The cores' own bands keep their filling.", "cell": "A periodic cell of 576 atoms, 16.7 Å long along the line, has two straight dislocations of opposite sign, joined by a ribbon of intrinsic stacking fault. Each lies 20 Å from the nearest other, and the cell was strained to cancel its mean stress, except along the line. The two cores are chemically unlike, and can carry opposite charges, which shifts each one's electrostatic potential. One dislocation takes the defect.", "method": "Plane-wave PAW DFT in our DFT code, at 0 K, with no vibrations or spin–orbit coupling. Every run has a cutoff of 330 eV (the middle of its fade, and below the program's default for many elements) and Gaussian smearing of 0.01 eV. r²SCAN relaxed the structures, at its own lattice. The values in HSE06 and a dielectric-dependent r²SCAN hybrid (10.3% exact exchange, which is 1/ε∞ in r²SCAN) are single points on those. Each supercell's energy follows our DFT code's search for lower electronic states, magnetic ones included. The reference is a perfect supercell of 576 atoms with the same length along the line. Forces are under 0.02 eV/Å, at the k-point (¼, ¼, ¼). Charged cells have Kumagai and Oba's correction, with r²SCAN's static permittivity (a mean of 12.7), and the two cells are aligned by the potential at the atoms farthest from the cores. A charge counts only where our own test finds its carriers bound to the defect, and not spread through the cell or along a core. A carrier that only a hybrid's own relaxation would trap is missed.", "search": "At the core the learned potential PET-MAD made 65 relaxations, from unlike sites and from random leaps. At each charge of the main search another learned potential relaxed 45 starts. DFT relaxed 19 structures: the lowest of those and some sites picked for their strain or bonding, and at other charges its own lowest and some with a bond opened, and some for their likeness to the crystal's best. The perfect crystal was searched likewise, with 7 in DFT.", "known_errors": "This kind of calculation missed its small check against measurements. In Si, r²SCAN binds neutral O 44% and neutral B 90% more strongly than measured, and neutral Au 53% more weakly, though measurements average over sites. A weaker check of sites, mostly against images of nitride alloys, passed with 9 of 10: in eight cases in GaN, AlN and diamond (four from one experiment) r²SCAN puts the solute on the observed side of the core, as its size alone would, and in GaN it picks the dislocation that gathers more Al, but not the one that gathers more Mg. Binding energies in other hosts, and the charge levels, are unchecked. In 15 repeats, a cell with 1.8 times the atoms changed r²SCAN's binding by 0.025 eV (3%) on average, and by up to 0.08 eV (20%) for a charged dopant in GaAs. In 5, a longer line changed it by 0.016 eV (1%) on average. In 29 random cases, two searches from different seeds, one twice as wide and neither with exchanges of atoms, gave main values within 0.05 eV in 25. For a vacancy and an interstitial in SiC they differed by 0.6 and 0.7 eV (19 and 66%). In 6 cases the energy at some charge differed by over 0.1 eV, so the other charges and the levels are less sure. On 67 bindings in 14 semiconductors, r²SCAN in VASP differed by 0.024 eV (2%) on average, and at most by 0.18 eV (43%), for Cu in InP. That leaves out five in which VASP ended in another spin state, and those in which it gave no value. In 58 tests of r²SCAN, PBEsol and RPBE on small cells, these settings gave forces within 0.5% of those at 600 eV with the default cores.", "doubts": ["A charged defect's binding here includes the electrostatic potential of a charged line, which depends on the distance to the other core, and in a real crystal on its screening."], "charge": {"at_the_core": -2, "in_the_perfect_crystal": -2}, "binding_energy_eV": {"r²SCAN": 0.88, "HSE06": 0.98, "dielectric-dependent r²SCAN hybrid": 0.94}, "agreement": "All find attraction. They span 0.10 eV, or 11% of their mean size.", "by_charge": {"+2": {"r²SCAN at the core": "not calculated", "r²SCAN in the perfect crystal": "leaves holes in a band"}, "+1": {"r²SCAN at the core": "changes the other dislocation's bonds, probably by passing carriers to it", "r²SCAN in the perfect crystal": "4 P at 2.32–2.33 Å, 3.0 μB"}, "0": {"r²SCAN at the core": "changes the other dislocation's bonds, probably by passing carriers to it", "r²SCAN in the perfect crystal": "4 P at 2.31–2.34 Å, 2.0 μB"}, "−1": {"r²SCAN at the core": "leaves holes in a band", "r²SCAN in the perfect crystal": "4 P at 2.33 Å, 1.0 μB", "binding_eV": {"HSE06": 0.78}}, "−2": {"r²SCAN at the core": "4 P at 2.31–2.43 Å, 0.0 μB", "r²SCAN in the perfect crystal": "4 P at 2.31 Å, 0.0 μB", "binding_eV": {"r²SCAN": 0.88, "HSE06": 0.98}}}, "charge_levels": {"about": "Transitions between the charges that count, in eV above the perfect crystal's valence edge, so with no shallow, hydrogen-like ones. HSE06 has only the charges that r²SCAN makes stable in or near its gap, at the core or in the crystal. The core's are given only within the window in which the clean core stays neutral, as judged by the clean array's bands and by opening a bond to trap two carriers. Here it's narrowed by a deeper trap, which separate runs found by relaxing a guest's charged form without the guest.", "r²SCAN": {"crystal's_gap": 1.03, "in_the_perfect_crystal": {"0/−1": 0.2, "−1/−2": 0.51}, "window": [0.49, 0.97], "at_the_core": "none found", "binding_eV_with_the_Fermi_level_at_the_window's_ends": [0.86, 0.88]}, "HSE06": {"crystal's_gap": 1.36, "in_the_perfect_crystal": {"0/−1": 0.21, "−1/−2": 0.65}, "window": [0.55, 1.23], "at_the_core": "none found", "binding_eV_with_the_Fermi_level_at_the_window's_ends": [0.87, 0.98]}}, "structures_in_r²SCAN": {"about": "Of the main states. Atoms are given in Å from the guest, with z along the line, and at the core y normal to {111}. The crystal's nearest neighbours are 2.56 Å apart. A Löwdin charge depends on its basis, and suits only a comparison of the two places.", "clean_core": {"period_ang": 8.35, "in_8.35_ang_of_line": {"rings_of_3_4_5_or_7_atoms": {"5": 4, "7": 8}, "atoms_without_their_four_usual_neighbours": {"P bonded to 3 In and 1 P": 4}}, "shortest_and_longest_bonds_ang": {"In–P": [2.49, 2.71], "P–P": [2.24, 2.24]}, "least_and_greatest_bond_angle_deg": [92, 133]}, "at_the_core": {"ang_from_the_core's_middle": 1.1, "side": "away from the extra half-plane (stretched)", "clean_site's_Voronoi_volume_percent_over_the_crystal's": 4.4, "clean_site's_neighbours": {"P": 4}, "electron's_potential_energy_at_the_clean_site_over_the_far_atoms'_eV": -0.52, "nearest_atoms": "4 P at 2.31–2.43 Å", "ang_off_its_site": 0.07, "host_atoms_that_moved_over_0.3_bonds": 0, "Lowdin_charge_e": 0.75, "moment_added_to_the_cell_muB": 0.0, "charge_correction_eV": 0.21, "atoms": ["Cu 0.00 0.00 0.00", "P -2.07 -0.81 -0.64", "P 1.45 -0.86 -1.58", "P 0.67 2.28 -0.42", "P -0.10 -0.86 2.27", "In -3.43 0.06 1.30", "In -0.45 3.33 1.59", "In 0.56 -3.35 1.80", "P 3.62 -0.98 -0.92", "P -2.13 -0.96 3.25", "In 0.83 -3.31 -2.35", "In -3.16 0.05 -2.72", "In -0.43 3.38 -2.46", "P -2.98 2.59 1.51", "In -2.70 -3.28 -0.58", "In 1.46 0.07 -4.05", "In 1.44 0.05 4.08", "In 3.06 3.31 -0.57"]}, "in_the_perfect_crystal": {"nearest_atoms": "4 P at 2.31 Å", "ang_off_its_site": 0.0, "host_atoms_that_moved_over_0.3_bonds": 0, "Lowdin_charge_e": 0.76, "moment_added_to_the_cell_muB": 0.0, "charge_correction_eV": 0.22, "atoms": ["Cu 0.00 0.00 0.00", "P -2.18 -0.77 0.00", "P 1.09 -0.77 -1.89", "P 0.00 2.31 0.00", "P 1.09 -0.77 1.89", "In -2.39 -3.29 0.00", "In -3.54 -0.03 -2.00", "In -3.54 -0.03 2.00", "In -1.15 3.35 2.00", "In -1.15 3.35 -2.00", "In 1.20 -3.29 -2.07", "In 1.20 -3.29 2.07", "In 2.31 3.35 0.00", "In 3.50 -0.03 2.07", "In 3.50 -0.03 -2.07", "In 0.05 -0.03 -4.08", "In 0.05 -0.03 4.08"]}}, "run_times": ["r²SCAN relaxation of the host alone in the dipole's cell, with a search for lower electronic states, in our DFT code (576 atoms): 53 s on one H100.", "a search of a defect's sites and shapes, with the learned potential PET-MAD, 2 runs (576 atoms): 194 to 332 s each on 16 vCPUs (AMD EPYC).", "r²SCAN relaxation of the defect in the dipole's cell, with a search for lower electronic states, in our DFT code, 19 runs (576 atoms): 71 to 593 s each on one H100.", "relaxations with a learned potential, and not DFT, 10 runs (576 atoms): 4 to 9 s each on one shared H100.", "HSE06 single point of the defect in the dipole's cell, with a search for lower electronic states, in our DFT code, 2 runs (576 atoms): 146 to 198 s each on one H100.", "HSE06 single point of the host alone in the dipole's cell, with a search for lower electronic states, in our DFT code (576 atoms): 114 s on one H100.", "r²SCAN relaxation of carriers that the clean core traps, in the dipole's cell, with a search for lower electronic states, in our DFT code (576 atoms): 789 s on one H100.", "r²SCAN relaxation of carriers that the clean core traps, in the dipole's cell, with a search for lower electronic states, in our DFT code (576 atoms): 63 s on one H200.", "HSE06 single point of carriers that the clean core traps, in the dipole's cell, with a search for lower electronic states, in our DFT code (576 atoms): 121 s on one H100.", "dielectric-dependent r²SCAN hybrid single point of the defect in the dipole's cell, with a search for lower electronic states, in our DFT code (576 atoms): 166 s on one H100.", "dielectric-dependent r²SCAN hybrid single point of the host alone in the dipole's cell, with a search for lower electronic states, in our DFT code (576 atoms): 139 s on one H200.", "r²SCAN relaxation of the host alone in the perfect supercell, with a search for lower electronic states, in our DFT code (576 atoms): 46 s on one H100.", "r²SCAN relaxation of the defect in the perfect supercell, with a search for lower electronic states, in our DFT code, 7 runs (576 atoms): 73 to 548 s each on one H100.", "HSE06 single point of the defect in the perfect supercell, with a search for lower electronic states, in our DFT code, 4 runs (576 atoms): 151 to 304 s each on one H100.", "HSE06 single point of the host alone in the perfect supercell, with a search for lower electronic states, in our DFT code (576 atoms): 111 s on one H200.", "dielectric-dependent r²SCAN hybrid single point of the defect in the perfect supercell, with a search for lower electronic states, in our DFT code (576 atoms): 174 s on one H100.", "dielectric-dependent r²SCAN hybrid single point of the host alone in the perfect supercell, with a search for lower electronic states, in our DFT code (576 atoms): 148 s on one H200."]}